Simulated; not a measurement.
{"property": "core-level binding energies and their shifts (XPS)", "surface": "bare β-Si₃N₄(10-10)", "species": "HBr (hydrogen bromide), after a reaction on the surface. It is split into Br (bonded to the surface's Si) and H (bonded to the surface's N). Within the adsorbate 1 Br–H bond opened.", "structure_from": "r²SCAN+rVV10 in our DFT code relaxed it, after a search with a learned potential. That search was for the whole adsorbate and met this product on the way, so other products may lie lower, and the barrier to it wasn't calculated. In that functional it lies at -4.21 eV from the clean slab and the free adsorbate.", "series": ["Core levels of the products of the adsorption of the hydrogen halides on bare β-Si₃N₄(10-10), changing the halogen"], "slab": "The slab was cut from the bulk crystal, with six planes of Si. Its lowest layers are held at the bulk's places, and their cut bonds are capped with H. Its top was annealed with the learned potential PET-MAD-S 1.6, and r²SCAN+rVV10 then chose among several forms. Here its cell has 36 Si, 48 N, 13 H and Br in all, on 1.32 nm², which makes 0.76 of the added species per nm². This is the cleaved face, on which half of the threefold Si atoms have sunk towards a fourth N. It has states in the gap.", "definition": "A binding energy is the energy that takes one electron out of that atom's core shell, with the other electrons relaxed and the nuclei held, as in the main line of an X-ray photoelectron spectrum (XPS). It counts from the clean face's vacuum level, with the substrate's own lines held where they are on the clean face, as spectra are aligned in practice. A measured spectrum counts from the sample's Fermi level, and so lies several eV lower, so it's the distances between the lines here, the substrate's included, that compare with one. A shift is this line less the other, so that a positive one is a higher binding energy. Its initial-state part is the change in the depth of the shell's Kohn–Sham level without a hole, and its final-state part is the rest, which is negative where the hole is better screened. Satellites, multiplets and vibrations are left out.", "method": "Plane-wave PAW DFT in VASP 6.6.1, in r²SCAN, HSE06 and PBEsol, all on that one structure, with a cutoff of 450 eV, real-space projectors, Gaussian smearing of 0.05 eV, the Γ point, and the Coulomb kernel cut off across the vacuum. The PAW files are Si_GW, N_GW, H and Br_GW. Each energy is the difference of two self-consistent total energies, with and without the hole (ΔSCF). The hole is spherical and has no spin, and the rest of the core is frozen. The runs have no spin. The electron leaves the slab. Our own classical correction turns the thin slab, with a hole in every cell, into a thick solid with one hole. It treats the hole as a charge in a layered dielectric (after Komsa and Pasquarello, Phys. Rev. Lett. 110, 095505, 2013), whose permittivity is the slab's own answer to a field in r²SCAN. With a hole the bands' fillings are held, with few or no empty bands, so VASP's warnings of too few bands and of their order are expected. The energy is minimised until a step gains under 3 meV, or for at most 16 steps (twice, if those still gain over 30), in PBEsol from the ground state's orbitals, and then in each other functional from the last one's. That aims at the state which grows out of the ground state, though where the hole pulls an empty level down, electrons can drift into it. Charges are Bader's, from critic2, and count the hole's own. They're only a rough guide to a shift, since a hole makes its atom's basin swell, and the border between two atoms of one element moves easily. So a species' gain of Bader electrons overstates what the hole draws from the slab, most of all where its atom is bonded to the surface. A bond here is a distance within about 0.4 Å of the sum of two covalent radii.", "scale": "The calculation gives only differences, so each functional is made to match one measured line of each element, which no shift depends on: Br 3d5/2 at 77.36 eV in HBr gas (as given by Beach, 1985); Si 2p3/2 at 107.1 eV in SiH4 gas (our estimate from the 107.3 eV that Ozaki et al., 2016 give for Si 2p, which we take for the doublet's centre); N 1s at 405.52 eV in NH3 gas (as given by Jana and Herbert, 2023).", "known_errors": "Our lab check was on OH, water and small molecules on oxides, half of them on TiO₂. r²SCAN missed 14 measured shifts between two lines of one element in one sample by 0.30 eV on average, or 11% of their mean size (HSE06 by 0.31 eV and PBEsol by 0.29 eV), and by 1.1 at most, and had the right sign in 14 of the 14 of 0.2 eV or more. It missed 4 distances between lines of unlike elements by 0.34 eV on average, or 0.16% (HSE06 by 0.26 eV and PBEsol by 0.53 eV), and by 0.5 at most. That met our own marks. It had no case like this one, with such a species on this sort of substrate, so these values' errors may be larger. On the molecules by which we chose the PAW files, r²SCAN's shifts differed on average from those of all-electron PySCF, whose whole core relaxes, by 0.08 eV for Br (3%; 4 molecules; 0.01 eV in the final-state part alone), 0.18 eV for Si (7%; 6 molecules; 0.11 eV in the final-state part alone) and 0.04 eV for N (1%; 8 molecules; 0.02 eV in the final-state part alone). In tests on a few insulators and semiconductors, a line moved by 0.03 eV on average and 0.16 at most with the holes twice as far apart, at the same coverage (21 holes, in PBEsol); by 0.03 eV on average and 0.10 at most with a thicker slab (9 holes, in PBEsol); by 0.01 eV on average and 0.08 at most with a finer k-mesh (15 holes, in PBEsol); by 0.03 eV on average and 0.13 at most with a cutoff of 600 eV and exact projectors (9 holes, in r²SCAN). Between our thin slabs of one compound, the distance of the substrate's own lines from each other varies by up to about 0.4 eV (0.7 in SrTiO₃). No shift of a surface species from a free molecule was checked against measurements, and such a one also has the error of the face's vacuum level. The lines are for this coverage, and include the field of the species in the other cells. In three PBEsol tests outside metals, a quarter of the coverage moved a line by 0.14 to 0.37 eV, or 14 to 27% of the species' change to the vacuum level. A line also depends on its structure: bonds 0.02 Å shorter moved one molecule's Hf 4f by 0.22 eV.", "substrate": {"about": "Its own lines are of a hole on one atom near the clean slab's middle, which is only 2 Å under its outermost atoms, moved by their initial-state shifts to the mean of that element's atoms there.", "binding_energy_eV": {"Si 2p3/2": {"r²SCAN": 107.39, "HSE06": 107.44, "PBEsol": 107.27}, "N 1s": {"r²SCAN": 403.51, "HSE06": 403.59, "PBEsol": 403.66}}, "standard_deviation_of_those_atoms'_levels_in_r²SCAN_eV": {"Si": 0.34, "N": 0.62}, "electronic_permittivity_in_the_slab's_middle_in_r²SCAN": 4.0, "change_of_the_vacuum_level_from_the_clean_face's_in_r²SCAN_eV": -0.16}, "lines": [{"line": "Br 3d5/2", "atom": "Br1", "which_is": "Br, bonded to Si of the surface", "atoms_like_it_with_itself": 1, "bond_lengths_ang": {"surface Si": [2.21]}, "height_over_the_clean_face's_outermost_heavy_atom_ang": 2.6, "binding_energy_eV": {"r²SCAN": 75.53, "HSE06": 75.54, "PBEsol": 75.52}, "shifts": [{"from": "free HBr's Br bonded to H", "eV": {"r²SCAN": -1.83, "HSE06": -1.82, "PBEsol": -1.84}, "initial-state_part_in_r²SCAN_eV": 0.14, "final-state_part_in_r²SCAN_eV": -1.97}], "in_r²SCAN": {"bader_charge_without_and_with_the_hole_e": [-0.71, 0.07], "species'_gain_of_bader_electrons_with_the_hole": 0.22, "correction_for_the_hole's_images_already_included_eV": 2.29}}, {"line": "Si 2p3/2", "atom": "Si2", "which_is": "surface Si bonded to 3 N, and to Br of the species", "atoms_like_it_with_itself": 1, "bond_lengths_ang": {"N": [1.69, 1.71, 1.75], "species Br": [2.21]}, "height_over_the_clean_face's_outermost_heavy_atom_ang": 0.4, "binding_energy_eV": {"r²SCAN": 108.01, "HSE06": 108.08, "PBEsol": 107.87}, "shifts": [{"from": "the substrate's own line", "eV": {"r²SCAN": 0.62, "HSE06": 0.65, "PBEsol": 0.6}, "initial-state_part_in_r²SCAN_eV": 0.59, "final-state_part_in_r²SCAN_eV": 0.03}], "in_r²SCAN": {"bader_charge_without_and_with_the_hole_e": [3.0, 2.67], "correction_for_the_hole's_images_already_included_eV": 2.05}}, {"line": "N 1s", "atom": "N3", "which_is": "surface N bonded to H and 2 Si", "atoms_like_it_with_itself": 1, "bond_lengths_ang": {"H": [1.02], "Si": [1.69, 1.7]}, "height_over_the_clean_face's_outermost_heavy_atom_ang": -0.1, "binding_energy_eV": {"r²SCAN": 403.38, "HSE06": 403.44, "PBEsol": 403.48}, "shifts": [{"from": "the substrate's own line", "eV": {"r²SCAN": -0.13, "HSE06": -0.15, "PBEsol": -0.18}, "initial-state_part_in_r²SCAN_eV": -0.6, "final-state_part_in_r²SCAN_eV": 0.47}], "in_r²SCAN": {"bader_charge_without_and_with_the_hole_e": [-1.98, -1.57], "correction_for_the_hole's_images_already_included_eV": 1.91}}], "agreement_of_the_functionals": {"shifts_whose_sign_they_agree_on": 3, "shifts_whose_sign_they_disagree_on": 0, "their_mean_span": "0.04 eV, or 5% of the shifts' mean size"}, "clean_face's_top_atoms'_binding_energies_in_r²SCAN_eV": ["N bonded to 2 Si, 0.0 Å deep: 400.91", "Si bonded to 3 N, 0.1 Å deep: 108.28", "N bonded to 3 Si, 0.4 Å deep: 403.96", "Si bonded to 4 N, 0.7 Å deep: 106.92", "Si bonded to 4 N, 0.6 Å deep: 108.38", "N bonded to 4 Si, 1.9 Å deep: 404.13"], "structure": {"about": "In Å, with z along the outward normal. The atoms with lines are numbered, and the rest of the species and the slab's nearest atoms follow.", "cell_ang": [[11.558, 0.0, 0.0], [-1.572, 11.451, 0.0], [0.0, 0.0, 20.0]], "atoms": ["Br1 0.00 0.00 0.00", "Si2 0.09 0.20 -2.19", "N3 3.62 1.99 -2.69", "H 4.08 1.47 -1.95", "Si 4.58 3.18 -3.39", "N -0.90 -0.93 -2.98", "Si 2.69 0.99 -3.71", "N -0.39 1.77 -2.69", "N 1.75 -0.08 -2.66", "N 4.45 3.00 -5.09", "N 6.24 2.84 -2.94", "N -5.83 0.13 -2.63", "N 1.50 3.86 -2.66", "N 1.56 1.84 -4.67", "N 3.64 -0.16 -4.63", "N 4.14 4.85 -3.13", "Si 2.32 -1.63 -2.84", "Si -1.93 2.23 -3.13", "Si -2.59 -0.69 -3.35", "Si -0.48 -2.59 -3.33", "Si 0.62 2.89 -3.61", "Si -6.60 -0.86 -3.67", "Si -4.80 1.17 -3.34", "Si 2.37 5.01 -3.36", "N -3.06 1.01 -3.09", "N 1.26 -2.87 -2.99"]}, "run_times": ["the ground state of a slab in VASP, in PBEsol and then r²SCAN and then HSE06, with its answer to a field (98 atoms): 619 s on 16 vCPUs (Intel Xeon).", "a core hole of a slab in VASP, in PBEsol and then r²SCAN and then HSE06, 3 runs (98 atoms): 298 to 461 s each on 16 vCPUs (AMD EPYC)."]}